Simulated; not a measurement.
{"film": "amorphous In–Ga oxide (In:Ga = 1:1)", "defect": "one H in an oxygen vacancy", "series": "Single H atoms in oxygen vacancies in amorphous In–Ga oxide (In:Ga = 1:1), from site to site", "method": "Plane-wave PAW DFT in our DFT code, at the one k-point (¼, ¼, ¼) and at the film's own fixed lattice. r²SCAN found the structures, with the middle of a smooth cutoff at 330 eV in the searches and then at 540 eV. HSE06, DD-PBE0 and HISS are single points at those structures, at 510 eV. DD-PBE0 has 1/ε∞ = 0.275 of exact exchange, by the film's calculated ε∞, and HISS is a double range-separated hybrid. An even number of electrons was relaxed without spin, and then tested for a lower magnetic state in r²SCAN, but in the hybrids only at saddles with a narrow gap. \"HSE06, relaxed\" is no single point, but has each structure converged again in HSE06. At each charge DFT relaxed starting structures about the site, and for a full shell that stayed there a learned potential proposed more. The lowest form at the site was taken, which needn't be the lowest in the cell. Where hops were searched, it then settled, step by step, into any lower minimum that it reaches with its electrons kept, either over less than 0.2 eV or, if that minimum is no hop away, by a way no higher than its lowest hop. Values are for the settled form unless they say otherwise. Only forms with the H on metal were searched, and a hydroxyl beside trapped electrons may lie lower. Further electrons count as the defect's if a metal within 4.2 Å of the H has a good share of them, so their trap may be a new bond beside it. Some starts at −1 moved metals or an O by 1 to 3 Å to make room for one, and how fast such a form arises is unknown. The learned potential followed up only the first round of those starts, and only where that gave a new or lower form. A formation energy has the Fermi level at the conduction edge, counts O from ½O₂ and H from ½H₂ at rest, and has Kumagai and Oba's correction for a charge's images. A level (q/q′) is the Fermi level at which those charges tie. Levels are counted from the same method's conduction edge in the perfect cell, with its atoms at rest, so a negative one is in the gap and a positive one in the band. That edge is at Γ, from a 2×2×2 mesh. Electrons that spread over more than a quarter of the atoms are the band's, and give no value. Atoms' shares and charges, lengths and harmonic wavenumbers are r²SCAN's. A free energy adds the ideal gas and three modes for each atom that comes or goes, and no other change in the film's vibrations or edges. To see whether the glass itself had relaxed, each full shell's form was undone, with any missing O put back in the best of up to 25 holes. A form one hop away wasn't, and may include such a gain. It's the end of one of the lowest few hops, and others may end lower. In, Ga and Zn count as bonded to O within 2.65, 2.35 and 2.5 Å, and to H within 2.45, 2.2 and 2.25. A bond to O is broken or made if it passes that by 0.15 Å on both sides. Coordinates are in Å from the O, the vacant site, the H or the middle of two H.", "film's_making": "The film is modelled by 8 cubic, periodic and stoichiometric cells of 180 atoms, with no surface and no hydrogen of their own. A learned potential cooled each from a melt, at 10 K/ps from 1,900 to 700 K, at no pressure. r²SCAN relaxed the cells to zero pressure, though a cube keeps a shear stress of about 1 GPa, and aged them: it put a vacancy (neutral, and +2) or a proton at each O, or a hydride beside each metal atom, relaxed, undid that and relaxed again, and kept any form that was over 0.04 eV lower with no O–O or metal–metal bond. A wider search can still find lower ones. A sputtered or ALD film isn't made so, and its structure may differ.", "known_errors": "At 34 sites r²SCAN's search was repeated with twice the effort and another seed. Of their 60 forms, 49 kept their energy within 0.05 eV. Seven came out lower, by up to 0.4 eV (about 30% of r²SCAN's gap), and four higher, by up to 0.75. Forms in five compositions were relaxed again in cells eight times as large, in r²SCAN at the lower cutoff and with no new search. Some bare vacancies then gave their electrons to the band, and fell by 0.4 to 1.5 eV (30% of r²SCAN's gap or more), so the small cell can hold forms that a film wouldn't. They were all three neutral ones whose filled level lay within 0.3 eV of the conduction edge, three of 13 from there to 0.7, and seven of nine at +1 within 0.6, but none of 13 deeper forms. With electrons kept at the defect, 39 levels moved by 0.05 eV (root mean square; 4% of that gap), and 81 formation energies by 0.06, but 20 others, in which more than five atoms move over 0.5 Å, by 0.18 (15%). At the same structures, 16 r²SCAN levels differed in VASP by 0.04 eV, and 40 formation energies by 0.07 (root mean squares; 3 and 5% of the gap). From each method's conduction edge, 29 levels lay on average 0.57 eV higher in r²SCAN than in the RPA with G₀W₀'s edge, and 0.40 higher in HSE06 (19 and 14% of G₀W₀'s gap). DD-PBE0's and HISS's differed from the RPA's by 2 and 5% of it (root mean squares), though their gaps are 17% wider. Those tests were made before starts that rearrange the film were added at −1. With about twice the starts, that form's energy then stayed within 0.05 eV at 11 of 16 sites, fell at two, by up to 0.7 eV (about half of r²SCAN's gap), and rose at three, by up to 0.5. In cells eight times as large, 20 forms with two electrons trapped beside one H were relaxed again too. Five of the nine whose filled level lay over r²SCAN's conduction edge or within 0.3 eV of it gave them to the band, but none of 11 deeper ones. With their electrons kept, their levels moved by 0.05 eV (root mean square; 3% of r²SCAN's gap). ", "lab_check": "We found no measured thermodynamic level or formation energy of this defect in an amorphous film, so those and their trends with composition are unchecked. In crystalline ZnO, r²SCAN makes H on an O site a shallow donor, as is observed. Five of hydrogen's harmonic wavenumbers in crystalline ZnO and In₂O₃ were 5.3% from measured ones in r²SCAN (root mean square, with the stretches' anharmonicity taken out), which just misses our bar of 5%. This defect's two were 8% low and 5% high. HSE06's gap of amorphous InGaZnO₄ is 21% under measured ones, and DD-PBE0's and HISS's are 8 to 9% over.", "cell": {"atoms": "In36 Ga36 O108", "side_Å": 13.26, "film's_density_g/cm³": 6.02}, "site": "cell 7, site 74 (In3Ga), an O that was chosen at random, apart from its cell's others", "that_O_in_the_perfect_film": {"its_metals_(and_how_many_O_each_has)": "Ga at 1.85 Å (4 O), In at 2.23 Å (6 O), In at 2.29 Å (6 O), In at 2.34 Å (6 O)", "Bader_charge_e": -1.31, "electron's_potential_energy_over_the_mean_at_O_eV": -0.24, "atoms_within_3.5_Å_xyz": "O 0.00 0.00 0.00; Ga -0.26 1.78 -0.46; In 0.98 -0.02 2.00; In -1.30 -1.78 0.63; In 1.15 -0.38 -2.00; O 1.22 1.71 -1.64; O 0.15 -1.87 2.03; O 0.16 -2.22 -1.75; O -0.78 1.05 2.66; O -1.91 1.88 -1.31; O 2.37 1.45 1.19; O 0.24 3.23 0.61; O -2.63 -1.82 -0.87; O 2.72 -1.34 1.59; O 3.17 -0.46 -1.37"}, "cell's_gap_eV": {"r²SCAN": 1.74, "HSE06": 2.77, "DD-PBE0": 3.71, "HISS": 3.72, "HSE06, relaxed": 2.83}, "calculated_static_permittivity_in_the_correction": 12.9, "charges": [{"charge": "+1", "starting_structures": "26", "hydrogen_is": "H on metal", "hydrogen": [{"nearest_O_Å": 2.648, "its_metals": "Ga at 1.61 Å (3 O), In at 2.26 Å (5 O)", "Bader_charge_e": -0.47}], "from_the_chosen_site_Å": 0.41, "film's_change": {"furthest_move": "O by 0.68 Å", "move_over_0.5_Å": "1 O", "bonds_broken": "1 In–O", "bonds_made": "1 Ga–O"}, "atoms_within_3.5_Å_xyz": "H 0.00 0.00 0.00; Ga -0.10 1.48 -0.61; In 1.17 -0.30 1.91; O 1.37 1.37 -1.80; O -0.61 0.70 2.51; O -1.73 1.57 -1.50; O 0.30 -2.13 1.79; In -1.36 -2.34 0.69; O 2.45 1.15 0.93; In 1.46 -0.61 -2.47; O 0.40 2.96 0.42; O 0.40 -2.35 -1.86; O -2.46 -2.13 -0.97", "H's_wavenumbers_cm⁻¹": [1712, 782, 685], "formation_energy_eV": {"r²SCAN": 3.59, "HSE06": 3.59, "DD-PBE0": 4.01, "HISS": 4.25, "HSE06, relaxed": 3.6}, "of_which_the_images'_correction_in_r²SCAN_eV": 0.11, "to_add_for_a_free_energy_eV": {"for its O, against 0.2 bar of O₂": {"100 °C": -0.39}, "for its H, against 0.05 bar of H₂": {"100 °C": 0.31}, "note": "Those two gases can't be in equilibrium together. In H₂, water sets a far lower potential for O, which wasn't calculated."}}, {"charge": "0", "starting_structures": "11, of which 7 gave electrons to the conduction band", "hydrogen_is": "H on metal", "hydrogen": [{"nearest_O_Å": 2.562, "its_metals": "Ga at 1.58 Å (3 O), In at 2.21 Å (5 O)", "Bader_charge_e": -0.43}], "trapped_electrons": {"of_the_highest_filled_level": "In with 4 O has 30% (and gains 0.51 e), In with 5 O has 7% (and gains 0.21 e)", "closest_of_those_metals": "In–In at 3.04 Å, against 3.19 in the perfect film"}, "from_the_chosen_site_Å": 0.59, "film's_change": {"furthest_move": "O by 1.81 Å", "move_over_0.5_Å": "3 O", "bonds_broken": "2 In–O", "bonds_made": "2 In–O and 3 Ga–O"}, "trapped_electrons'_Kohn–Sham_level_eV": {"r²SCAN": -0.61, "HSE06": -1.2, "DD-PBE0": -2.06, "HISS": -1.84, "HSE06, relaxed": -1.15}, "formation_energy_eV": {"r²SCAN": 5.14, "HSE06": 5.09, "DD-PBE0": 5.17, "HISS": 5.68, "HSE06, relaxed": 5.06}}, {"charge": "−1", "starting_structures": "119, of which 61 gave electrons to the conduction band, 5 went to another place or bonding and 7 trapped their charge elsewhere in the film", "hydrogen_is": "H on metal", "hydrogen": [{"nearest_O_Å": 2.61, "its_metals": "Ga at 1.54 Å (3 O), In at 2.36 Å (4 O)", "Bader_charge_e": -0.42}], "trapped_electrons": {"of_the_highest_filled_level": "In with 4 O has 24% (and gains 0.73 e), In with 4 O has 13% (and gains 0.47 e)", "closest_of_those_metals": "In–In at 2.69 Å, against 3.19 in the perfect film"}, "from_the_chosen_site_Å": 0.39, "film's_change": {"furthest_move": "O by 1.70 Å", "move_over_0.5_Å": "3 O and 1 In", "bonds_broken": "2 In–O", "bonds_made": "1 In–O and 1 Ga–O"}, "atoms_within_3.5_Å_xyz": "H 0.00 0.00 0.00; Ga -0.06 1.43 -0.56; In 0.86 -0.86 2.03; In -1.09 -2.22 0.77; O 1.53 1.29 -1.68; O -1.71 1.59 -1.44; O -0.64 0.66 2.64; O 2.56 -0.92 0.69; In 1.50 -0.69 -2.45; O 0.48 2.88 0.49; O 0.44 -2.43 -1.85; O -2.39 -2.22 -0.81", "H's_wavenumbers_cm⁻¹": [2009, 651, 591], "trapped_electrons'_Kohn–Sham_level_eV": {"r²SCAN": -0.41, "HSE06": -1.03, "DD-PBE0": -1.88, "HISS": -1.59, "HSE06, relaxed": -1.06}, "formation_energy_eV": {"r²SCAN": 5.18, "HSE06": 4.82, "DD-PBE0": 4.48, "HISS": 4.96, "HSE06, relaxed": 4.78}, "of_which_the_images'_correction_in_r²SCAN_eV": 0.09, "to_add_for_a_free_energy_eV": {"for its O, against 0.2 bar of O₂": {"100 °C": -0.39}, "for its H, against 0.05 bar of H₂": {"100 °C": 0.31}, "note": "Those two gases can't be in equilibrium together. In H₂, water sets a far lower potential for O, which wasn't calculated."}}], "level_(+1/−1)_from_the_conduction_edge_eV": {"r²SCAN": 0.8, "HSE06": 0.62, "DD-PBE0": 0.23, "HISS": 0.36, "HSE06, relaxed": 0.59}, "stable_charge_at_the_conduction_edge,_before_any_hop": {"r²SCAN": "+1", "HSE06": "+1", "DD-PBE0": "+1", "HISS": "+1", "HSE06, relaxed": "+1"}, "those_methods_agree_on_it": true, "formation_energy_of_this_site's_vacancy_with_no_H,_before_any_settling_elsewhere,_by_charge_eV": {"+2": {"r²SCAN": 3.95, "HSE06": 3.99, "DD-PBE0": 4.83, "HISS": 5.08, "HSE06, relaxed": 4.02}, "0": {"r²SCAN": 4.16, "HSE06": 3.96, "DD-PBE0": 4.03, "HISS": 4.46, "HSE06, relaxed": 3.96}}, "energy_of_filling_it_from_H₂,_for_each_H,_with_electrons_at_the_conduction_edge_eV": {"from charge 0 to +1": {"r²SCAN": -0.56, "HSE06": -0.38, "DD-PBE0": -0.01, "HISS": -0.21, "HSE06, relaxed": -0.36}, "from charge +2 to +1": {"r²SCAN": -0.36, "HSE06": -0.41, "DD-PBE0": -0.82, "HISS": -0.83, "HSE06, relaxed": -0.42}}, "notes": ["At charge −1, a start in which the vacancy or its H went to another place or bonding lay 0.2 eV lower in the search."], "note_on_the_runs": "A run of rough relaxations has up to four, with the time of all and the steps of the longest.", "run_times": ["rough r²SCAN relaxations of a search, in our DFT code, 15 runs (180 atoms): 52 to 416 s each on 8 vCPUs (AMD EPYC).", "relaxations with a learned potential, and not DFT, 2 runs (180 atoms): 7 s each on one shared H100.", "rough r²SCAN relaxations of a search, in our DFT code, 61 runs (180 atoms): 114 to 2,514 s each on 4 vCPUs (AMD EPYC, AMD EPYC 9755, Intel Xeon).", "r²SCAN relaxation and single point, in our DFT code, 5 runs (180 atoms): 174 to 811 s each on 8 vCPUs (AMD EPYC, AMD EPYC 9755).", "single points in HSE06, DD-PBE0, HISS, with the search for lower states, in our DFT code, 3 runs (180 atoms): 62 to 188 s each on one H100.", "HSE06 relaxation and single point, in our DFT code, 3 runs (180 atoms): 30 to 75 s each on one H100.", "single points in HSE06, DD-PBE0, HISS, with the search for lower states, in our DFT code, 2 runs (180 atoms): 52 to 53 s each on one H200.", "HSE06 relaxation and single point, in our DFT code, 2 runs (180 atoms): 21 to 26 s each on one H200.", "r²SCAN force constants by finite differences, in our DFT code, 3 runs (180 atoms): 298 to 374 s each on 8 vCPUs (AMD EPYC, AMD EPYC 9755).", "the molecule O₂ in each method, in our DFT code (2 atoms): 256 s on 8 vCPUs (AMD EPYC).", "the molecule H₂ in each method, in our DFT code (2 atoms): 149 s on 8 vCPUs (AMD EPYC).", "r²SCAN relaxation and single point, in our DFT code (180 atoms): 15 s on one H200.", "single points in r²SCAN, HSE06, DD-PBE0, HISS, with the search for lower states, in our DFT code (180 atoms): 165 s on one H100.", "single points in HSE06, with the search for lower states, in our DFT code (180 atoms): 39 s on one H200."]}